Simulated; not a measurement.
{"formula": "MoMn4Zn", "space_group": "F-43m", "property": "Bader charges", "method": {"name": "r²SCAN, with Bader's analysis of the density", "program": "our DFT code", "known_error": "In our tests on over 100 crystals, our DFT code's and VASP's mean charges of an element differed by 0.01 e in the median, and by about 0.3 e at most, in perchlorates, where our DFT code's match a calculation with all the electrons."}, "notes": ["A Bader charge is not an oxidation state: in a salt it's usually smaller, and in an alloy it also counts how the atoms share the space.", "Our own script averages the atoms' charges, and gives any maximum of the density on a bond between two like atoms of a non-metal or metalloid to those atoms.", "Electrons between the atoms, as in an electride, count as an atom's unless the density has a maximum there.", "The remaining notes are on the crystal's structure and ground state.", "r²SCAN can give a metal moments that are too large, or that the real one lacks, and can choose the wrong order."], "caution": "The crystal's structure or ground state is in some doubt; see the notes after the results.", "values": {"mean_charges_e": {"Mo": 0.19, "Mn": -0.06, "Zn": 0.04}, "mean_basin_volumes_Å3": {"Mo": 16.6, "Mn": 11.9, "Zn": 12.9}}, "structure": {"cell": {"a": 6.763}, "sites": [["Mo", "4a", 0, 0, 0], ["Mn", "16e", 0.6237, 0.6237, 0.6237], ["Zn", "4c", 0.25, 0.25, 0.25]], "relaxed_in": "r²SCAN", "starting_structure": "a calculated one from the Alexandria database"}, "ground_state": {"method": "r²SCAN", "program": "our DFT code", "energy_above_hull_meV_per_atom": 241, "magnetic_order": "antiferromagnetic"}, "notes_on_the_results": {"notes": ["The remaining notes are on the crystal's structure and ground state.", "In its magnetic order, a distortion shifts atoms by up to 0.04 Å, which is averaged out in the structure that is given."]}, "run_times": {"this_property": ["Our DFT code, r²SCAN single point with Bader charges (12 atoms, 576 k-points, spin-polarised): 33 s on 16 vCPUs (AMD EPYC)."]}}